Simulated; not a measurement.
{"formula": "Ga2SbAs", "space_group": "P-4m2", "property": "point defect", "of": {"defect": "interstitial H"}, "method": {"name": "r²SCAN+rVV10 supercell at one k-point, searched from several starting structures in PBEsol, corrected for its size, and set against HSE06's band edges", "program": "VASP 6.6.1, with our DFT code for the band edges and the permittivity, and pydefect 0.10.1 for the correction", "known_error": "Hydrogen's levels were 0.07 eV from measured ones on average in eight semiconductors; formation energies were 0.5 eV off for Schottky and Frenkel pairs, nearly all in halides, and a like calculation of neutral oxygen vacancies was 0.8 eV off."}, "notes": ["H₂ is taken as no richer than at 1000 K and 1 bar, and all else is at 0 K.", "Only its likeliest places were calculated, so a lower one may have been missed. Only the nearest neighbours are listed, so longer bonds may be left out.", "The remaining notes are on the crystal's structure and ground state.", "The ground state's two gaps alone don't show whether spin–orbit coupling has inverted the bands.", "With spin–orbit coupling a gap in r²SCAN+rVV10 is usually too narrow, unless the bands are inverted, so it needn't be nearer the real one than the gap without."], "caution": "The crystal's structure or ground state is in some doubt; see the notes after the results.", "values": {"host_band_gap_eV": 0.66, "stable_charges": [1, -1], "transition_levels": [{"charges": "+1/-1", "above_valence_band_eV": 0.47, "below_conduction_band_eV": 0.2}], "formation_energy_with_fermi_level_at_valence_band_top_eV": {"+1": 1.54, "-1": 2.47}, "formation_energy_with_fermi_level_in_mid_gap_eV": 1.87, "growth_for_these_energies": {"favours_the_defect": "most", "chemical_potentials_from_elements_at_0_K_eV": {"H": -0.71}, "in_equilibrium_with": ["H₂ gas at 1000 K and 1 bar"]}}, "structure": {"cell": {"a": 4.157, "c": 5.88}, "sites": [["Ga", "2g", 0, 0.5, 0.2672], ["Sb", "1a", 0, 0, 0], ["As", "1c", 0.5, 0.5, 0.5]], "relaxed_in": "r²SCAN+rVV10", "starting_structure": "an ordered model of a disordered alloy, made by putting other elements into a structure from the Materials Project or the Crystallography Open Database and relaxing it with the learned potential PET-OMat"}, "ground_state": {"method": "r²SCAN+rVV10", "program": "our DFT code", "energy_above_hull_meV_per_atom": 35, "magnetic_order": "none"}, "notes_on_the_results": {"notes": ["Charges from +1 to −1 were calculated, in a supercell of 48 atoms whose images lie 11.0 Å apart. There, at one mean-value k-point, away from Γ, VASP relaxed twelve defect structures with PBEsol, and then, with r²SCAN+rVV10, the best at each charge that the defect held. A relaxation stops, often at its first step in the second functional, once it is predicted to gain under 4 meV more in the first or 8 meV in the second, and that gain is counted. One that runs out of steps may have up to 50 meV left. The size correction (after Kumagai and Oba) uses a static permittivity of 15.9. Across a direct gap of only 0.32 eV that permittivity may be too large, and so the correction too small.", "Aligned by the mean electrostatic potential, HSE06's valence-band top lies 0.14 eV below r²SCAN+rVV10's, and its conduction-band bottom 0.24 eV above r²SCAN+rVV10's, whose gap is 0.28 eV with the supercell's settings. These values leave out spin–orbit coupling, which narrows the ground state's gap by 0.18 eV. Unless it is said below, a deep level stays put while those edges move, so its depth changes by that edge's shift.", "The level (+1/−1) takes more than one electron at once (negative U), and there the charge 0 lies 0.19 eV higher by a hydrogen-like estimate.", "At a charge of +1, it has 1 As at 1.52 Å. At a charge of −1, it has 1 Ga at 1.64 Å.", "The remaining notes are on the crystal's structure and ground state.", "In r²SCAN+rVV10, a gap as narrow as this crystal's is often half the real one, or less."]}, "run_times": {"this_property": ["Our DFT code, r²SCAN single point, 2 runs (4 atoms): 5 s (96 k-points) and 7 s (392 k-points) on 4 vCPUs (AMD EPYC).", "Our DFT code, r²SCAN single point with band energies, 4 runs (4 atoms): from 7 s (216 k-points, bands at 13 k-points) to 9 s (216 k-points, bands at 138 k-points) on 4 vCPUs (AMD EPYC), summing to 30 s.", "Our DFT code, HSE06 single point with band energies (4 atoms, 245 k-points, bands at 3 k-points): 44 s on 16 vCPUs (AMD EPYC).", "Our DFT code, r²SCAN DFPT Γ-point phonons, permittivity and Born charges with their ground state (4 atoms, 392 k-points, 4,400-point k-mesh for the density and further k-points of its own for the field's response): 47 s on 16 vCPUs (AMD EPYC).", "pydefect, finite-size charge corrections, 12 runs: 2 to 3 s each on 4 vCPUs (AMD EPYC), summing to 27 s.", "Its runs, timed or not, include those on the perfect crystal, and any on an element, but not those behind its hull of competing phases."]}}